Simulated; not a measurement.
{"series": "Guests making the same hops into vacancies of amorphous W₄N, in which only the guest changes", "guest": "Mg", "host": "amorphous W₄N", "what": "One Mg atom on a site of W, hopping into a vacancy of that site's element beside it. A real glass needn't diffuse by vacancies, which can close up, above all when it's warm.", "method": "Plane-wave PAW DFT in our DFT code, in neutral cells at the host's own lattice, with a Gaussian smearing of 0.1 eV and no vibrational terms. r²SCAN relaxed the atoms to about 0.025 eV/Å, and ran climbing-image elastic bands to 0.06, at the one k-point (¼, ¼, ¼) and without the program's default test that a top has only one unstable direction. Its energies are single points with a search for lower electronic states, on a shifted 2×2×2 mesh, with a smooth cutoff centred on 510 eV, and are extrapolated to no smearing. PBEsol and RPBE have the same structures, scaled to the host's volume in that functional, with no relaxation or search of their own, so a very low barrier can come out negative. They start from r²SCAN's state, or for a foreign guest from V to Ni afresh, with a moment on it.", "search": "The learned potential PET-MAD-S 1.6 tried 24 random vacancies, each with up to three of its nearest like atoms. 24 stayed open at both ends of a hop with a barrier, and each took its easiest such hop. r²SCAN ran 12 of them for the host's own atom, and these are among those that it confirmed. So they aren't a fair sample of all its sites, and probably favour that atom over a guest. A guest starts from that atom's band. The potential also relaxed three bowed paths for it, and r²SCAN ran the lowest that went another way, if that was about as low. Other neighbours' hops, and the vacancy's way back round the guest, weren't tried.", "definitions": "The substitution energy is that of exchanging a host atom for the guest, with both elements as reservoirs. It and the binding count from any lower state to which the host relaxed once its atom was put back (host_settled_by_eV). A vacancy's formation energy is against its own element too. The binding is positive where the guest makes the vacancy cheaper to form. The barrier is the path's top over its start. The activation over the host's own atom is the guest's barrier, less that atom's on the same hop and less the binding. An element's reference is its crystal, relaxed in each functional: hexagonal close-packed Mg; body-centred cubic W. A rate is (kT/h) exp(−barrier/kT), with that prefactor assumed, for a guest that is already at the start. It ignores the hop back, and so is no rate of diffusion. Neighbours lie within 0.45 Å of the sum of the two covalent radii. Charges and volumes are Bader's, and are null where the program warned of unstable basins at or beside the guest, and for Be, whose charges proved erratic. Moments are Hirshfeld's, and in a host that is otherwise no magnet a small one on the cell alone may be an artefact. atoms_near lists those within 3.6 Å of the guest, by their x, y and z from it in Å. band is at the one k-point, and gives each image's distance of the guest from its start in Å, and its energy in eV. Of the other bands, an unfinished one was usually stopped as too high, so its top is no saddle, and one to no well ends under 0.05 eV below its top. band's_warnings are the program's own codes. estimated_change_at_a_relaxed_volume_eV comes from the pressures and the bulk modulus, and isn't included in any value.", "lab_check": "This sort of host hasn't been checked. In metallic glasses, changes between guests in the main method's mean activation over the host's own atom missed those in measured activation energies of diffusion by 105% of their size.", "known_errors": "Sites differ, and one guest's barriers in one host scatter by a median 60% of their mean. A missed path leaves a barrier too high. Twice as many bowed paths from another seed moved 48 barriers by a mean of 0.000 eV (0.0% of their mean size). Going from the one k-point to the mesh moved 1309 barriers of voids and vacancies by a mean of 0.05 eV (5% of their mean size), and a 3×3×3 mesh then moved 16 voids' barriers by a mean of 0.02 eV (1% of their mean size). VASP's r²SCAN, on the same structures, differed from 23 barriers by a mean of 0.005 eV (0.5% of their mean size). The test of a top's order left 13 voids' barriers unchanged, 12 of them in metallic glasses. Three more, in trial cells of nitrides, gave no comparison, as the repeat found a lower start. No larger cell was tried.", "the_host": {"cells": "3 periodic cells with no surface, chosen from four or five for a low energy and no strong Bragg peak, though so small a cell can be partly ordered or demixed. Learned potentials quenched them from the melt (NEP89, under 1 GPa, at about 200 and 600 K/ps; PET-MAD-S 1.6 at about 1000 K/ps), with springs to keep hot anions from pairing. The learned PET-MAD-S 1.6 annealed each briefly and kept whichever of 550 or more local disturbances, swaps of unlike atoms among them, lowered it, and r²SCAN relaxed it to about zero stress. Such a glass can still settle further, and a deposited film can be more porous, less pure or crystalline.", "atoms_in_a_cell": {"N": 20, "W": 80}, "in_r²SCAN_without_spin": {"density_g_cm3": 17.42, "one_cell's_rough_bulk_modulus_GPa": 300, "states_at_the_Fermi_level_per_eV_and_atom": 0.53, "mean_Bader_charges_e": {"N": -1.56, "W": 0.39}}}, "over_the_hops": {"on_W_sites": {"substitution_energy_eV": {"count": 4, "mean": {"r²SCAN": 0.71, "PBEsol": 0.81, "RPBE": 0.77}, "r²SCAN's_range": [0.22, 1.18], "r²SCAN's_standard_error": 0.21, "methods'_agreement_beyond_0.05_eV": {"on_each_member's_sign": {"agree": 4, "disagree": 0}, "on_each_pair's_order": {"agree": 6, "disagree": 0}}}, "binding_to_the_vacancy_eV": null, "barrier_eV": null, "activation_over_the_host's_own_atom_eV": null}}, "hops": [{"hop": 1, "cell": 1, "between_sites_of": "W", "no_barrier": "The guest hardly rests at its start, as its path rises by under 0.05 eV, on the band or in the single points.", "no_binding": "The pair falls from its start with hardly any barrier, so that is no resting place.", "substitution_energy_eV": {"r²SCAN": 1.18, "PBEsol": 1.27, "RPBE": 1.24}, "barrier_of_the_host's_own_atom_eV": {"r²SCAN": 1.49, "PBEsol": 1.36, "RPBE": 1.4}, "vacancy's_formation_energy_with_no_guest_eV": {"r²SCAN": 2.78, "PBEsol": 2.84, "RPBE": 2.61}, "in_r²SCAN": {"with_no_vacancy": {"distance_from_the_site_Å": 0.1, "neighbours": {"W": {"count": 12, "shortest_Å": 2.62, "mean_Å": 2.81}}, "charge_e": 1.57, "volume_Å³": 4.6, "moment_μB": 0.0}, "at_the_start": {"neighbours": {"W": {"count": 11, "shortest_Å": 2.61, "mean_Å": 2.9}}, "charge_e": 1.56, "volume_Å³": 5.2, "moment_μB": 0.0, "atoms_near": "W -1.35 -1.77 1.37; W 1.66 1.35 -1.75; W 2.74 0.01 0.48; W -0.49 -0.28 -2.74; W -2.64 -0.48 -0.83; W 0.79 0.04 2.71; W -0.70 2.43 -1.26; W 1.28 2.40 1.02; W 2.02 -1.63 -1.65; W -0.54 -2.71 -1.40; W 1.88 -2.22 1.72"}}}, {"hop": 2, "cell": 1, "between_sites_of": "W", "no_barrier": "The guest hardly rests at its start, as its path rises by under 0.05 eV, on the band or in the single points.", "no_binding": "The pair falls from its start with hardly any barrier, so that is no resting place.", "substitution_energy_eV": {"r²SCAN": 0.54, "PBEsol": 0.71, "RPBE": 0.59}, "barrier_of_the_host's_own_atom_eV": {"r²SCAN": 0.72, "PBEsol": 0.54, "RPBE": 0.64}, "vacancy's_formation_energy_with_no_guest_eV": {"r²SCAN": 2.78, "PBEsol": 2.98, "RPBE": 2.64}, "in_r²SCAN": {"with_no_vacancy": {"distance_from_the_site_Å": 0.1, "neighbours": {"N": {"count": 2, "shortest_Å": 2.07, "mean_Å": 2.09}, "W": {"count": 12, "shortest_Å": 2.71, "mean_Å": 2.97}}, "charge_e": 1.63, "volume_Å³": 4.7, "moment_μB": 0.0}, "at_the_start": {"neighbours": {"N": {"count": 2, "shortest_Å": 2.05, "mean_Å": 2.08}, "W": {"count": 10, "shortest_Å": 2.78, "mean_Å": 3.02}}, "charge_e": 1.63, "volume_Å³": 5.3, "moment_μB": 0.0, "atoms_near": "N 0.66 1.11 -1.59; N -0.08 -2.06 -0.43; W -0.98 0.44 2.56; W -1.00 2.29 -1.27; W -0.12 -2.20 1.75; W 0.16 2.55 1.25; W 1.99 -2.11 -0.39; W -2.19 -2.10 -0.06; W 2.49 0.35 -1.75; W -0.33 0.12 -3.16; W -2.88 0.15 -1.56; W -1.17 -2.15 -2.43; W -2.83 1.87 0.88"}}}, {"hop": 3, "cell": 2, "between_sites_of": "W", "no_barrier": "From both sites the guest relaxed to within 1 Å of one place, so it makes no hop between them.", "no_binding": "The guest's places with and without the vacancy are 1.5 Å apart, so the difference between two sites might count as binding.", "doubts": ["At the start, the guest lies over 1 Å from its place in the hop of the host's own atom."], "substitution_energy_eV": {"r²SCAN": 0.91, "PBEsol": 1.02, "RPBE": 0.96}, "barrier_of_the_host's_own_atom_eV": {"r²SCAN": 0.39, "PBEsol": 0.3, "RPBE": 0.37}, "vacancy's_formation_energy_with_no_guest_eV": {"r²SCAN": 1.91, "PBEsol": 2.06, "RPBE": 1.84}, "in_r²SCAN": {"with_no_vacancy": {"distance_from_the_site_Å": 0.1, "neighbours": {"W": {"count": 11, "shortest_Å": 2.65, "mean_Å": 2.86}}, "charge_e": 1.56, "volume_Å³": 5.0, "moment_μB": 0.0}, "at_the_start": {"neighbours": {"W": {"count": 11, "shortest_Å": 2.84, "mean_Å": 3.13}}, "charge_e": 1.59, "volume_Å³": 6.1, "moment_μB": 0.0, "atoms_near": "W 2.17 1.82 0.22; W -0.90 -2.71 0.45; W -0.13 2.40 -1.60; W 1.73 -1.21 1.97; W -2.15 -1.31 -1.50; W -0.38 0.36 -3.19; W -0.25 3.11 0.85; N -3.19 0.35 -0.50; W 0.33 -2.55 -2.06; W -2.61 2.12 0.46; W -3.09 -0.66 1.28; W -1.60 1.22 2.80; W 2.44 0.93 -2.32; W 1.29 1.78 2.78"}}}, {"hop": 4, "cell": 3, "between_sites_of": "W", "no_barrier": "From both sites the guest relaxed to within 1 Å of one place, so it makes no hop between them.", "no_binding": "The guest's places with and without the vacancy are 2.2 Å apart, so the difference between two sites would count as binding.", "doubts": ["At the start, the guest lies over 1 Å from its place in the hop of the host's own atom."], "substitution_energy_eV": {"r²SCAN": 0.22, "PBEsol": 0.25, "RPBE": 0.28}, "barrier_of_the_host's_own_atom_eV": {"r²SCAN": 0.61, "PBEsol": 0.49, "RPBE": 0.56}, "vacancy's_formation_energy_with_no_guest_eV": {"r²SCAN": 2.11, "PBEsol": 2.2, "RPBE": 1.99}, "in_r²SCAN": {"with_no_vacancy": {"distance_from_the_site_Å": 0.1, "neighbours": {"N": {"count": 1, "shortest_Å": 2.15, "mean_Å": 2.15}, "W": {"count": 10, "shortest_Å": 2.67, "mean_Å": 2.98}}, "charge_e": 1.58, "volume_Å³": 5.4, "moment_μB": 0.0}, "at_the_start": {"neighbours": {"N": {"count": 1, "shortest_Å": 2.34, "mean_Å": 2.34}, "W": {"count": 12, "shortest_Å": 2.85, "mean_Å": 3.12}}, "charge_e": 1.59, "volume_Å³": 6.1, "moment_μB": 0.0, "atoms_near": "N -0.80 1.63 -1.47; W -0.49 -0.66 2.73; W 1.65 -1.28 -2.10; W -0.37 2.16 2.08; W -0.66 -2.43 -1.67; W -0.91 0.12 -2.95; W -1.54 -2.55 0.93; W 1.12 1.72 -2.38; W -2.80 -0.05 1.47; N 1.59 2.71 -0.59; W -2.95 -0.87 -0.95; W -2.62 1.84 -0.37; W 3.02 1.28 -0.38; W -0.36 3.32 -0.28; W 2.22 1.42 2.44"}}}], "run_times": ["r²SCAN relaxations and elastic bands in our DFT code, for a hop into a vacancy, 3 runs (99 atoms): 30 to 52 s each on one H200.", "searches for lower electronic states, and single points in r²SCAN, PBEsol and RPBE, in our DFT code, 7 runs (99 to 100 atoms): 28 to 94 s each on one H200.", "a search for paths on the learned potential PET-MAD-S 1.6, 4 runs (99 atoms): 65 to 508 s each on 4 vCPUs (AMD EPYC).", "r²SCAN relaxations and elastic bands in our DFT code, for a hop into a vacancy, 5 runs (99 atoms): 18 to 52 s each on one H100.", "searches for lower electronic states, and single points in r²SCAN, PBEsol and RPBE, in our DFT code, 8 runs (99 to 100 atoms): 31 to 97 s each on one H100.", "r²SCAN relaxations in our DFT code, of a guest on the host's site, 4 runs (100 atoms): 115 to 266 s each on 8 vCPUs (AMD EPYC, Intel Xeon).", "r²SCAN relaxation of an element's crystal in our DFT code, 2 runs (1 to 2 atoms): 7 to 9 s each on 8 vCPUs (AMD EPYC).", "PBEsol relaxation of an element's crystal in our DFT code, 2 runs (1 to 2 atoms): 6 to 7 s each on 8 vCPUs (AMD EPYC).", "RPBE relaxation of an element's crystal in our DFT code, 2 runs (1 to 2 atoms): 7 to 8 s each on 8 vCPUs (AMD EPYC)."]}